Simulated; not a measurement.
{"material": "amorphous Si₈₀La₂₀ oxynitride with 21% N", "family": "silicate glasses and oxynitrides", "design": {"base": "Si", "second": "La", "second_percent": 20, "third": null, "third_percent": 0, "fourth": null, "fourth_percent": 0, "nitrogen": 21}, "nominal_atomic_percent": {"La": 7.35, "N": 13.28, "O": 49.95, "Si": 29.42}, "method": "One cell of this glass, which learned potentials quenched from the melt and DFT then relaxed. One cell's values scatter about the glass's. Springs kept the hot anions from pairing. So fast a quench leaves more disorder than a real glass has, and the composition may really crystallise or unmix. VASP then calculated the cells in r²SCAN+rVV10 at one k-point, without spin. A cell counts as relaxed if no force is over 0.15 eV/Å. A learned potential proposes how the ions follow a strain or a field, and directions in which it slides are pinned. That can leave one cell's modulus a fifth too high. The moduli are Voigt's averages, an upper bound. Neighbours are counted within 1.32 times the cation's usual distance to its three nearest anions, and their means are over the cations. The mean bond length averages each kind of bond's median. The formation energy is from the elements' crystals and molecules, whose runs had their own cutoff and k-meshes, with no correction. The electrons' responses are plain r²SCAN's. The spectrum is of independent electrons on a finer mesh, with the empty bands raised by HSE06's shift. Tauc's line is fitted where α is 30,000 to 200,000 per cm, and no gap is given where it ends well below the cells' lowest transitions. The index is at 633 nm, from ε∞ in a finite field, with that spectrum's dispersion.", "check_against_measurements": {"summary": "Against measurements on dense films and bulk glasses of oxides and oxynitrides, this method's mean error, and its root-mean-square error in a change, were: density 1% low and 5% (45 cases); Young's modulus 18% low and 21% (29 cases); index 1% high and 3% (34 cases); dielectric constant κ 3% low and 37% (76 cases); Tauc gap 13% low and 23% (31 cases, and 1 with no value). Over amorphous materials of all sorts, they were 1% high and 2% for 50 bond lengths, and 1% high and 13% for 53 coordination numbers. No formation energy or thermal conductivity was compared.", "properties": {"density": {"bar": "met", "least_change_taken_as_resolved": "12%"}, "Young's modulus": {"bar": "missed, with an error in a change of 21% (23% among films), against a bar of 11% and 64% for predicting no change", "least_change_taken_as_resolved": "26%"}, "refractive index": {"bar": "missed, with an error in a change of 4.1% among films, against a bar of 3.5% and 19% for predicting no change", "least_change_taken_as_resolved": "7%"}, "dielectric constant κ": {"bar": "missed, with an error in a change of 37% (45% among films), against a bar of 15% and 90% for predicting no change", "least_change_taken_as_resolved": "57%"}, "Tauc gap": {"bar": "missed, with an error in a change of 23%, against a bar of 9% and 39% for predicting no change", "least_change_taken_as_resolved": "26%"}, "mean bond length": {"bar": "missed, with an error in a change of 2.7% among films, against a bar of 2% and 22% for predicting no change", "least_change_taken_as_resolved": "4%"}, "mean coordination number": {"bar": "missed, with an error in a change of 13% (15% among films), against a bar of 10% and 69% for predicting no change", "least_change_taken_as_resolved": "17%"}}}, "atoms_in_the_cell": {"La": 7, "N": 13, "O": 49, "Si": 29}, "density_g_per_cm3": 3.476, "youngs_modulus_gpa": 98.362, "mean_coordination": 4.528, "mean_bond_length_angstrom": 1.899, "formation_energy_ev_per_atom": -2.705, "bulk_modulus_gpa": 72.844, "shear_modulus_gpa": 38.575, "failures": [], "structure_from_the_learned_potential": {"cubic_cell_side_angstrom": 10.962, "positions_angstrom": {"La": [[9.228, 2.3, 1.615], [5.952, 4.146, 6.591], [10.939, 7.583, 8.467], [5.699, 3.988, 10.549], [7.129, 0.185, 5.784], [2.012, 0.278, 3.526], [1.404, 4.539, 2.531]], "N": [[5.898, 2.076, 1.222], [1.772, 9.685, 1.701], [4.373, 8.508, 5.521], [4.768, 6.576, 4.028], [9.028, 6.437, 1.441], [8.895, 7.003, 7.079], [2.498, 6.699, 1.353], [4.149, 10.743, 0.76], [5.734, 1.178, 9.677], [2.069, 4.15, 7.319], [4.697, 8.246, 2.03], [5.335, 3.84, 3.437], [2.382, 6.595, 8.778]], "O": [[7.087, 6.223, 10.483], [2.777, 2.542, 3.401], [3.973, 8.701, 8.118], [6.346, 6.579, 6.274], [8.409, 2.288, 9.915], [2.532, 8.964, 10.194], [0.208, 3.364, 5.583], [8.767, 4.451, 5.851], [9.725, 3.234, 7.864], [0.483, 9.698, 7.78], [3.565, 2.342, 0.055], [7.74, 4.161, 0.843], [4.417, 4.627, 8.689], [5.099, 5.667, 1.469], [6.563, 10.253, 2.059], [1.006, 2.681, 1.064], [7.696, 2.228, 3.266], [9.251, 1.725, 5.686], [8.041, 0.151, 0.05], [7.239, 4.172, 8.614], [7.258, 5.583, 3.226], [3.927, 5.934, 6.595], [0.096, 5.81, 6.386], [5.199, 1.492, 3.916], [4.936, 10.798, 7.166], [1.507, 2.837, 9.476], [4.26, 10.045, 3.503], [2.574, 10.329, 6.283], [4.668, 7.344, 10.366], [7.857, 0.187, 8.225], [8.824, 10.555, 4.374], [3.583, 1.876, 8.199], [9.375, 4.866, 9.968], [0.161, 7.653, 2.266], [4.061, 3.117, 5.746], [1.213, 1.392, 7.319], [6.629, 7.82, 8.487], [10.305, 7.915, 10.585], [6.134, 2.006, 7.182], [9.427, 6.422, 4.308], [6.84, 8.806, 10.914], [1.779, 0.503, 10.62], [2.413, 8.146, 3.684], [0.335, 10.948, 5.369], [9.856, 4.324, 2.777], [10.675, 1.27, 3.296], [7.184, 9.026, 6.224], [8.984, 9.164, 1.549], [1.903, 5.086, 4.596]], "Si": [[1.921, 2.108, 10.844], [1.747, 8.047, 2.162], [8.406, 5.475, 0.212], [1.087, 10.803, 6.836], [6.376, 7.587, 10.015], [2.117, 2.562, 7.997], [4.161, 2.806, 4.211], [4.845, 1.254, 0.243], [5.641, 5.46, 3.08], [4.119, 6.968, 1.135], [8.88, 5.629, 2.981], [2.522, 10.182, 0.32], [4.965, 9.899, 2.017], [5.05, 1.22, 8.066], [9.476, 6.004, 5.885], [1.19, 4.627, 5.934], [9.719, 3.164, 6.245], [8.695, 3.658, 9.037], [4.843, 6.905, 5.687], [7.652, 9.809, 0.935], [9.925, 7.865, 1.172], [3.157, 5.344, 7.951], [3.942, 9.566, 6.752], [7.375, 7.687, 7.01], [4.068, 8.271, 3.765], [3.292, 7.863, 9.305], [7.528, 0.875, 9.588], [9.965, 0.635, 4.597], [6.16, 2.376, 2.845]]}}, "structure_relaxed_by_dft": {"cubic_cell_side_angstrom": 10.956, "positions_angstrom": {"La": [[9.193, 2.293, 1.603], [5.955, 4.151, 6.591], [10.929, 7.582, 8.465], [5.68, 3.994, 10.544], [7.133, 0.169, 5.782], [1.999, 0.265, 3.514], [1.382, 4.554, 2.519]], "N": [[5.919, 2.064, 1.221], [1.764, 9.672, 1.688], [4.366, 8.508, 5.514], [4.775, 6.576, 4.025], [8.992, 6.442, 1.454], [8.889, 6.986, 7.097], [2.498, 6.698, 1.343], [4.151, 10.734, 0.755], [5.747, 1.186, 9.668], [2.076, 4.151, 7.301], [4.693, 8.246, 2.036], [5.308, 3.831, 3.42], [2.373, 6.583, 8.786]], "O": [[7.083, 6.217, 10.465], [2.759, 2.517, 3.422], [3.956, 8.7, 8.105], [6.341, 6.572, 6.27], [8.431, 2.278, 9.923], [2.541, 8.967, 10.184], [0.214, 3.359, 5.57], [8.759, 4.447, 5.842], [9.724, 3.229, 7.859], [0.504, 9.691, 7.771], [3.575, 2.346, 0.073], [7.736, 4.157, 0.846], [4.418, 4.623, 8.684], [5.106, 5.673, 1.467], [6.56, 10.242, 2.075], [1.004, 2.679, 1.062], [7.689, 2.237, 3.284], [9.245, 1.724, 5.672], [8.033, 0.152, 0.064], [7.235, 4.149, 8.616], [7.251, 5.545, 3.243], [3.92, 5.944, 6.595], [0.096, 5.804, 6.384], [5.193, 1.485, 3.919], [4.943, 10.791, 7.166], [1.533, 2.864, 9.471], [4.249, 10.045, 3.504], [2.581, 10.348, 6.258], [4.668, 7.347, 10.356], [7.865, 0.179, 8.228], [8.818, 10.537, 4.358], [3.593, 1.87, 8.199], [9.376, 4.861, 9.971], [0.158, 7.626, 2.264], [4.068, 3.118, 5.752], [1.214, 1.398, 7.324], [6.612, 7.83, 8.48], [10.286, 7.896, 10.583], [6.143, 2.004, 7.155], [9.41, 6.435, 4.314], [6.84, 8.795, 10.922], [1.794, 0.511, 10.599], [2.401, 8.143, 3.677], [0.33, 10.955, 5.365], [9.854, 4.332, 2.777], [10.659, 1.261, 3.274], [7.176, 9.008, 6.212], [8.989, 9.168, 1.562], [1.903, 5.092, 4.583]], "Si": [[1.933, 2.117, 10.834], [1.738, 8.039, 2.154], [8.397, 5.477, 0.217], [1.094, 10.807, 6.824], [6.372, 7.587, 10.01], [2.129, 2.571, 7.984], [4.152, 2.801, 4.214], [4.858, 1.25, 0.246], [5.635, 5.451, 3.084], [4.12, 6.972, 1.137], [8.868, 5.63, 2.989], [2.523, 10.181, 0.316], [4.961, 9.898, 2.019], [5.065, 1.223, 8.058], [9.468, 6.004, 5.887], [1.193, 4.625, 5.923], [9.718, 3.161, 6.238], [8.699, 3.65, 9.039], [4.837, 6.906, 5.681], [7.65, 9.801, 0.951], [9.908, 7.853, 1.181], [3.155, 5.344, 7.948], [3.941, 9.57, 6.741], [7.37, 7.675, 7.011], [4.059, 8.272, 3.764], [3.285, 7.859, 9.295], [7.534, 0.875, 9.592], [9.954, 0.633, 4.584], [6.152, 2.37, 2.846]]}}, "run_times": ["melt and quench on the learned potential PET-MAD-S 1.6 (with VASP's single points, to correct its pressure), 6 runs (98 to 103 atoms): 4,697 to 6,264 s each on 4 vCPUs (AMD EPYC).", "r²SCAN+rVV10 relaxation in VASP, 6 runs (98 to 103 atoms): 510 to 1,306 s each on 16 vCPUs (AMD EPYC, Intel Xeon).", "r²SCAN response to a field in VASP, 4 runs (98 to 103 atoms): 1,333 to 2,657 s each on 16 vCPUs (AMD EPYC, Intel Xeon).", "r²SCAN+rVV10 force constants in VASP, 4 runs (98 to 103 atoms): 498 to 912 s each on 16 vCPUs (AMD EPYC, Intel Xeon).", "r²SCAN+rVV10 elastic constants in VASP, 6 runs (98 to 103 atoms): 1,096 to 2,162 s each on 16 vCPUs (AMD EPYC, Intel Xeon).", "HSE06 levels in VASP, 4 runs (98 to 103 atoms): 165 to 365 s each on 16 vCPUs (AMD EPYC, Intel Xeon).", "r²SCAN optical spectrum in VASP, 4 runs (98 to 103 atoms): 780 to 867 s each on 16 vCPUs (AMD EPYC, Intel Xeon).", "r²SCAN response to a field in VASP (again, by damped steps, as the Born charges had missed their sum rule), 2 runs (98 atoms): 2,327 to 2,802 s each on 16 vCPUs (AMD EPYC, Intel Xeon)."]}